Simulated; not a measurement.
{"formula": "LiPuCl6", "space_group": "P-31m", "property": "band gap", "method": {"name": "HSE06, without phonons or spin–orbit coupling", "program": "dft", "known_error": "We have no test on such magnets, and in our tests on four magnetic dioxides of actinides HSE06 missed the measured gap by 0.3 eV on average."}, "notes": ["Whether the gap is direct is judged in the zone of the magnetic cell, which is twice as large as the crystal's primitive cell and folds its bands.", "Spin–orbit coupling, which is left out, splits a partly filled f shell, and may change this gap markedly.", "The remaining notes are on the crystal's structure and ground state.", "A partly filled 5f shell has several states in r²SCAN, and a calculation can end in one that is up to 0.1 eV per atom above the lowest, with another gap and another ranking of the magnetic orders.", "r²SCAN puts the filled 5f levels of plutonium too high and the empty ones too low, so the real gap may be much wider than r²SCAN's, as it was by 1.5 to 2 eV in our tests of three dioxides.", "r²SCAN+rVV10 can choose the wrong magnetic order, or give one to a crystal that really has none."], "caution": "The crystal's structure or ground state is in some doubt; see the notes after the results.", "structure": {"cell": {"a": 6.217, "c": 6.411}, "sites": [["Li", "1a", 0, 0, 0], ["Pu", "1b", 0, 0, 0.5], ["Cl", "6k", 0.3165, 0, 0.2555]], "relaxed_in": "r²SCAN+rVV10", "starting_structure": "a calculated one from the Alexandria database"}, "values": {"band_gap_eV": 2.04, "gap_type": "indirect", "least_direct_gap_eV": 2.15, "band_gap_with_spin_orbit_eV": null}, "ground_state": {"method": "r²SCAN+rVV10", "program": "dft", "energy_above_hull_meV_per_atom": 101, "band_gap_eV": 0.99, "band_gap_with_spin_orbit_eV": 1.04, "magnetic_order": "antiferromagnetic", "kind_of_order_is_decided_in_this_method": false}, "notes_on_the_results": {"notes": ["HSE06 with spin–orbit coupling isn't set up here for magnets. The change that the coupling makes in r²SCAN+rVV10 would leave a gap of 2.09 eV, but what it does to this partly filled shell there needn't hold in HSE06.", "The remaining notes are on the crystal's structure and ground state.", "The ground state's moments on plutonium are the spins alone, without the orbital moments that spin–orbit coupling brings. The real moments on plutonium, and their order, may be quite different, or they may vanish.", "The magnetic order is undecided, since the lowest states are too close to rank with confidence.", "The gap depends on the order: in r²SCAN+rVV10 and on the same k-points, another state, with a net moment of 3.0 μB per formula unit, has a gap that is 0.11 eV narrower."]}, "run_times": {"this_property": ["HSE06 single point with band energies (16 atoms, 18 k-points, bands at 8 k-points, spin-polarised): 10 min on 16 vCPUs (Intel Xeon).", "PBEsol+U single point, 2 runs (16 atoms, 8 k-points, spin-polarised): 10 to 18 s each on 4 vCPUs (AMD EPYC).", "PBEsol+U search for the lowest filling of the orbitals (16 atoms, 8 k-points, spin-polarised, light settings): 3.0 min on 4 vCPUs (Intel Xeon).", "HSE06 single point (16 atoms, 18 k-points, spin-polarised): 11 min on 16 vCPUs (Intel Xeon).", "Together these used 6.0 vCPU-hours."]}}